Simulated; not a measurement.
{"formula": "MgFeRhO4", "space_group": "P4_122", "property": "band gap", "method": {"name": "HSE06, without phonons or spin–orbit coupling", "program": "dft", "known_error": "In our tests on 44 magnetic insulators of 3d metals, HSE06 missed the measured gap, mostly an edge of absorption, by 0.7 eV on average, and was usually too wide."}, "notes": ["Whether the gap is direct is judged in the zone of the magnetic cell, which is twice as large as the crystal's primitive cell and folds its bands.", "Excitations within a partly filled d shell can absorb light far below this gap.", "The remaining notes are on the crystal's structure and ground state.", "r²SCAN+U can choose the wrong magnetic order, or give one to a crystal that really has none."], "values": {"band_gap_eV": 2.75, "gap_type": "indirect, but nearly direct", "least_direct_gap_eV": 2.77, "sizes_of_the_largest_moments_within_atomic_spheres_μB": {"Fe": 4.07, "O": 0.2}}, "structure": {"cell": {"a": 5.995, "c": 8.524}, "sites": [["Mg", "4c", 0.2539, 0.2539, 0.375], ["Fe", "4a", 0, 0.2465, 0], ["Rh", "4b", 0.5, 0.2437, 0], ["O", "8d", 0.0126, 0.2464, 0.7612], ["O", "8d", 0.249, 0.4767, 0.99]], "relaxed_in": "r²SCAN+U (U = 2.5 eV on Fe)", "starting_structure": "a calculated one from the Open Quantum Materials Database"}, "ground_state": {"method": "r²SCAN+U", "program": "dft", "energy_above_hull_meV_per_atom": 6, "band_gap_eV": 1.5, "magnetic_order": "antiferromagnetic"}, "run_times": {"this_property": ["HSE06 single point with band energies (56 atoms, 8 k-points, bands at 3 k-points, spin-polarised): 66 s on 32 vCPUs (AMD EPYC)."]}}